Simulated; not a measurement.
{"formula": "AgGaSiS4", "space_group": "I-4", "property": "point defect", "of": {"defect": "Ni on Ga's site"}, "method": {"name": "r²SCAN supercell at one k-point, searched from several starting structures in PBEsol, corrected for its size, and set against HSE06's band edges", "program": "VASP 6.6.1, with our DFT code for the band edges and the permittivity, and pydefect 0.10.1 for the correction", "known_error": "Twenty-nine levels of Ti to Cu, nearly all in tetrahedral semiconductors, were 0.2 eV from measured ones on average, but both in gaps of over 3.5 eV were 0.8 too high; formation energies were 0.5 eV off for Schottky and Frenkel pairs, nearly all in halides, and a like calculation of neutral oxygen vacancies was 0.8 eV off."}, "notes": ["Charges from +3 to −3 were calculated, in a supercell of 56 atoms whose images lie 11.5 Å apart. There, at one mean-value k-point, away from Γ, VASP relaxed 32 defect structures with PBEsol, and then, with r²SCAN, the best at each charge that the defect held. A relaxation stops, often at its first step in the second functional, once it is predicted to gain under 4 meV more in the first or 8 meV in the second, and that gain is counted. One that runs out of steps may have up to 50 meV left. The size correction (after Kumagai and Oba) uses a static permittivity of 8.1 to 8.2 by axis.", "The remaining notes are on the crystal's structure and ground state.", "r²SCAN puts Cu's and Ag's filled d levels too high, so such a compound's gap is typically 0.6 to 1.1 eV too narrow, and can close."], "caution": "Some of these results are doubtful; see the notes after them.", "values": {"host_band_gap_eV": 3.56, "stable_charges": [1, 0, -1, -2], "further_charges_may_be_stable": true, "transition_levels": [{"charges": "+1/0", "above_valence_band_eV": 0.44, "below_conduction_band_eV": 3.12}, {"charges": "0/-1", "above_valence_band_eV": 1.28, "below_conduction_band_eV": 2.27}, {"charges": "-1/-2", "above_valence_band_eV": 3.01, "below_conduction_band_eV": 0.54}], "formation_energy_with_fermi_level_at_valence_band_top_eV": {"+3": 1.12, "+2": 0.97, "+1": 0.44, "0": 0.88, "-1": 2.16, "-2": 5.18, "-3": 9.4}, "formation_energy_with_fermi_level_in_mid_gap_eV": 0.38, "growth_for_these_energies": {"favours_the_defect": "most", "chemical_potentials_from_elements_at_0_K_eV": {"Ni": -0.82, "Ga": -1.91}, "in_equilibrium_with": ["solid SiS₂ from the Materials Project", "solid AgGaS₂ from the Materials Project", "solid Ni₃S₄ from the Materials Project", "solid NiS₂ from the Materials Project", "solid Ag₁₀Si₃S₁₁ from the Materials Project"]}, "unpaired_electrons": {"+1": 4, "0": 3, "-1": 2, "-2": 1}, "capture_of_a_carrier": {"charge_before": 0, "captures": "electron", "zero_phonon_line_eV": 2.27, "relaxation_energy_eV": 0.29, "mean_phonon_energy_meV": 42, "huang_rhys_factor": 6.9, "classical_barrier_to_nonradiative_capture_eV": 3.37, "emission_peak_if_radiative_eV": 1.98, "emission_width_at_300_K_eV": 0.32}}, "structure": {"cell": {"a": 5.735, "c": 9.425}, "sites": [["Ag", "2a", 0, 0, 0], ["Ga", "2b", 0, 0, 0.5], ["Si", "2c", 0, 0.5, 0.25], ["S", "8g", 0.2093, 0.253, 0.3617]], "relaxed_in": "r²SCAN", "starting_structure": "a calculated one from the Alexandria database"}, "ground_state": {"method": "r²SCAN", "program": "our DFT code", "energy_above_hull_meV_per_atom": 0, "magnetic_order": "none"}, "notes_on_the_results": {"notes": ["Aligned by the mean electrostatic potential, HSE06's valence-band top lies 0.53 eV below r²SCAN's, and its conduction-band bottom 0.21 eV above r²SCAN's, whose gap is 2.82 eV with the supercell's settings. Unless it is said below, a deep level stays put while those edges move, so its depth changes by that edge's shift.", "At a charge of −1, with two unpaired electrons and 79% of the atoms' spin on one Ni, it has 4 S at 2.23 to 2.27 Å, where Ga had 4 S at 2.29 Å. At a charge of −2, with one unpaired electron and 89% of the atoms' spin on one Ni, it has 4 S at 2.24 Å, where Ga had 4 S at 2.29 Å. At a charge of 0, with three unpaired electrons and 59% of the atoms' spin on one Ni, it has 4 S at 2.21 Å, where Ga had 4 S at 2.29 Å. At a charge of +1, with four unpaired electrons and 44% of the atoms' spin on one Ni, it has 4 S at 2.20 Å, where Ga had 4 S at 2.29 Å.", "At a charge of 0 the defect can capture an electron from the conduction-band bottom, which frees 2.27 eV. The atoms then move, by 2.7 amu^½ Å in mass-weighted distance, and give 0.29 eV to phonons, so the emission peaks at 1.98 eV. Of that relaxation, 0.10 eV is the correction for the cell's size, mostly for the ions' polarisation beyond it. The motion and its forces are only those within the cell. By the forces that set off that motion, the phonons' mean energy is 42 meV, and so the Huang–Rhys factor is 6.9. That makes the band 0.26 eV wide at half its height in the cold, and 0.32 eV at 300 K. The two states' parabolas cross 3.4 eV up, which is the classical barrier to capture without light. Any error in HSE06's gap passes into these energies. Stiff modes rule the phonons' mean energy, so the Huang–Rhys factor is a lower bound. This isn't the light of a transition within Ni's own d or f shells, which wasn't calculated. In our tests in GaN, this method's emission peaks were 0.15 to 0.9 eV too low.", "Where Ni has a partly filled d or f shell, its levels are less sure, since r²SCAN misplaces such a shell. At a charge of +3 a state with four unpaired electrons lay lowest in PBEsol, but had some of its charge in a band. So the one that was kept, with no unpaired electrons, may be an excited state, and that charge more stable than it seems.", "With the Fermi level less than 1.40 eV below the conduction-band bottom its energy is below zero, so it would form until it had pushed the Fermi level back.", "At a charge of +3 and +2, where it isn't stable, the last carriers may be the band's own, which only so small a cell holds near the defect. The size correction reaches 2.0 eV, so the energy at a charge of −3 is less sure. The level (+1/0) lies inside r²SCAN's own valence band, and would leave the gap if it moved with that edge to HSE06's. Only the nearest neighbours are listed, so longer bonds may be left out. HSE06 often makes so wide a gap too narrow, by a few tenths of an eV or, in the widest, by over 2 eV, so levels may lie further from one edge or both than is given, and one just inside the true gap may be missed. The edges' error also passes into the formation energies of charged states, and of those with a shallow or localised carrier."]}, "run_times": {"this_property": ["Our DFT code, r²SCAN single point (7 atoms, 4×4×4 k-mesh): 6 s on 4 vCPUs (AMD EPYC).", "Our DFT code, HSE06 single point with band energies (7 atoms, 4×4×4 k-mesh, bands at 3 k-points): 27 s on 16 vCPUs (AMD EPYC).", "Our DFT code, r²SCAN single point with band energies (7 atoms, 5×5×5 k-mesh, bands at 4 k-points): 7 s on 4 vCPUs (AMD EPYC).", "Our DFT code, r²SCAN DFPT Γ-point phonons, permittivity and Born charges with their ground state (7 atoms, 4×4×4 k-mesh, further k-points of its own for the field's response): 15 s on 16 vCPUs (AMD EPYC).", "pydefect, finite-size charge corrections, 40 runs: 2 to 3 s each on 4 vCPUs (Intel Xeon), summing to 81 s.", "Its runs, timed or not, include those on the perfect crystal, and any on an element, but not those behind its hull of competing phases."]}}